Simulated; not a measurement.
{"formula": "YPuO4", "space_group": "P4/mmm", "property": "band gap", "method": {"name": "HSE06, without phonons or spin–orbit coupling", "program": "dft", "known_error": "We have no test on such magnets, and in our tests on four magnetic dioxides of actinides HSE06 missed the measured gap by 0.3 eV on average."}, "notes": ["The least direct gap is taken within one spin.", "HSE06's band edges were sought on its k-mesh, at points where the ground state's bands lie at or near their edges, and where its own levels pointed to a narrower gap. So a place that symmetry doesn't fix is usually taken from those bands, and is only rough.", "Spin–orbit coupling, which is left out, splits a partly filled f shell, and may change this gap markedly.", "Coordinates of k are in the reciprocal axes of the conventional cell.", "The remaining notes are on the crystal's structure and ground state.", "A partly filled 5f shell has several states in r²SCAN, and a calculation can end in one that is up to 0.1 eV per atom above the lowest, with another gap and another ranking of the magnetic orders.", "r²SCAN puts the filled 5f levels of plutonium too high and the empty ones too low, so the real gap may be much wider than r²SCAN's, as it was by 1.5 to 2 eV in our tests of three dioxides.", "r²SCAN can choose the wrong magnetic order, or give one to a crystal that really has none."], "caution": "The crystal's structure or ground state is in some doubt; see the notes after the results.", "values": {"band_gap_eV": 1.53, "gap_type": "indirect", "valence_top_at": "M", "conduction_bottom_at": "A", "least_direct_gap_eV": 1.78, "least_direct_gap_at": "near k = (0.5, 0.5, 0.43)", "band_gap_with_spin_orbit_eV": null}, "structure": {"cell": {"a": 3.746, "c": 5.338}, "sites": [["Y", "1a", 0, 0, 0], ["Pu", "1d", 0.5, 0.5, 0.5], ["O", "4i", 0, 0.5, 0.2621]], "relaxed_in": "r²SCAN", "starting_structure": "a calculated one, made by putting other elements into a structure from the Materials Project or the Crystallography Open Database and relaxing it with the learned potential PET-OMat"}, "ground_state": {"method": "r²SCAN", "program": "dft", "energy_above_hull_meV_per_atom": 39, "band_gap_eV": 0.58, "band_gap_with_spin_orbit_eV": 0.51, "magnetic_order": "ferromagnetic", "kind_of_order_is_decided_in_this_method": false}, "notes_on_the_results": {"notes": ["Both edges belong to the majority spin.", "HSE06 with spin–orbit coupling isn't set up here for magnets. The change that the coupling makes in r²SCAN would leave a gap of 1.46 eV, but what it does to this partly filled shell there needn't hold in HSE06.", "The remaining notes are on the crystal's structure and ground state.", "The crystal lies 39 meV per atom above another structure of this formula, one from OQMD in space group R-3m.", "The ground state's moments on plutonium are the spins alone, without the orbital moments that spin–orbit coupling brings. The real moments on plutonium, and their order, may be quite different, or they may vanish.", "The magnetic order is undecided, since the lowest states are too close to rank with confidence.", "The gap depends on the order: in r²SCAN and on the same k-points, another state, with opposed spins and no net moment, has a gap that is 0.27 eV wider."]}, "run_times": {"this_property": ["HSE06 single point with band energies, 2 runs (6 atoms, 108 k-points, bands at 5 k-points, spin-polarised): 47 to 98 s each on 16 vCPUs (Intel Xeon).", "PBEsol+U single point, 2 runs (6 atoms, 32 k-points, spin-polarised): 6 to 8 s each on 4 vCPUs (Intel Xeon).", "PBEsol+U search for the lowest filling of the orbitals (6 atoms, 32 k-points, spin-polarised, light settings): 1.9 min on 4 vCPUs (Intel Xeon).", "Together these used 47 vCPU-minutes."]}}